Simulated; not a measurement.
{"material": "amorphous SiO₂/largely crystalline HfO₂ with an oxide layer of 75% B and 25% Zr", "family": "dipole layers between amorphous silica and largely crystalline hafnia", "design": {"dopant": "B", "codopant": "Zr", "share": 25}, "added_cations_1e14_per_cm2": {"B": 5.44, "Zr": 1.81}, "method": "Learned potentials made this structure. NEP89 quenched the two films, and PET-MAD relaxed them, and then, with every mass set to 25 u, melted the middle of the stack at 5000 K, held it at 3200 K for 4.5 ps, cooled it to 1400 K in 9 ps and then to 100 K, and relaxed it. r²SCAN at 500 eV (PAW, Γ point, dipole correction) then relaxed it for up to 12 steps, towards 0.12 eV/Å. Atoms tagged 0 stayed where the potentials put them, and those tagged 2 moved as one body. The undoped stacks' and crystalline oxides' values were calculated beforehand in the DFT code, with the same PAW files. A threshold shift is the vacuum step of a blank, which is the same stack with a layer of HfO₂, less this stack's.", "check_against_measurements": "This method missed its check: for six elements, differences between mean shifts were 0.32 V off, where 0.25 was allowed and predicting no change gives 0.44. That supports a large change's direction, and not its size. The other quantities are unchecked. No measured shift was compared for B. No measured shift was compared for Zr.", "limits": "There is no silicon channel, gate metal or fixed charge, and the layer was put at the interface by hand. The potentials have no explicit long-range electrostatics. PET-MAD's energies favour large dipoles more than r²SCAN's do, so it probably exaggerates differences between layers. The slab's free faces can set its gap. The melt's height is fixed by an assumed volume for each oxide, which the added thickness mostly repeats.", "note": "This is one small glass. Its step scatters from glass to glass by 0.6 to 1.2 V, depending on the layer, so only the mean of many is a prediction. A state's shares are as the DFT code divides it among the atoms, and another division would give other shares.", "zero_of_the_shifts": "The blank only adds HfO₂ to HfO₂, which should shift nothing, yet its vacuum step lies 0.26 ± 0.05 V from that of the stack with no layer, for an unknown cause. So the zero of these shifts is unsure by about that much, and those from the blank were mostly more negative than the measured ones. This layer's mean shift is negative from the blank and positive from the stack with no layer, so the calculation doesn't show which way it moves a threshold.", "threshold_shift_of_all_cells_V": {"mean": -0.006, "standard_error": 0.083, "cells": 126, "mean_from_the_stack_with_no_layer": 0.252}, "r2SCAN": {"vacuum_step_hafnia_less_silica_eV": -1.424, "slab_gap_eV": 4.191, "highest_filled_state_shares": {"O": 0.94, "Si": 0.0, "Hf": 0.03, "B": 0.02, "Zr": 0.0}, "lowest_empty_state_shares": {"O": 0.39, "Si": 0.0, "Hf": 0.6, "B": 0.0, "Zr": 0.0}, "threshold_shift_V": 0.458, "largest_force_left_eV_per_angstrom": 0.075, "dopants": {"B": {"effective_coordination_number": 2.97, "oxygen_bond_angstrom": 1.369, "share_of_its_oxygens_on_Si": 0.47, "share_of_its_oxygens_on_Hf": 0.35}, "Zr": {"effective_coordination_number": 5.01, "oxygen_bond_angstrom": 2.069, "share_of_its_oxygens_on_Si": 0.11, "share_of_its_oxygens_on_Hf": 0.67}}, "Si_O_Si_bridges": 43, "oxygens_on_one_Si": 10, "O_O_bonds": 0}, "HSE06_on_that_structure": {"vacuum_step_hafnia_less_silica_eV": -1.548, "slab_gap_eV": 5.288}, "structure_from_the_learned_potentials": {"cell_angstrom": [10.5, 10.5, 29.0], "elements": "O Si Si Si O O O Si O O O O O O O Si O O Si Si O O Si O O Si O O Si O Si O Si O Si O O O Si O O O O O Si Si O O O Si O O O O Si O O Si O O O O O Si O Si O Si Si Si O O O O Hf O O O Hf Hf O Hf O Hf Hf O O Hf O O O O Hf O O O O Hf Hf O O O Hf O O Hf O O O O Hf O Hf Hf O O Hf Hf Hf O O O O O O O O O Hf O O Hf Hf Hf Hf O O O O Hf O O O O O B Zr B O B O O B O O O O Zr O B B O O O O", "tags": "000101011001010100111011011100010111100000010000100101010111101011000101121212111112222212121112122222221121222112121211212212111121221211222111111111111111111111111", "positions_angstrom": [[7.743, 0.365, 5.674], [9.655, 6.299, 8.292], [7.18, 1.645, 6.549], [8.146, 6.976, 11.087], [1.966, 5.513, 5.876], [2.688, 3.807, 9.805], [10.245, 7.582, 7.507], [2.438, 9.23, 10.456], [1.92, 0.238, 10.936], [6.762, 8.245, 5.479], [7.498, 1.3, 8.127], [10.032, 9.885, 10.174], [8.402, 5.485, 7.642], [4.054, 2.862, 11.983], [0.429, 5.288, 8.214], [9.718, 0.236, 13.684], [3.124, 0.401, 6.9], [3.268, 7.054, 7.638], [0.203, 8.145, 12.345], [2.764, 3.682, 11.387], [6.648, 7.681, 10.89], [9.973, 4.476, 5.922], [5.012, 7.474, 10.985], [4.679, 6.763, 12.424], [5.882, 6.712, 7.466], [0.828, 5.791, 14.36], [9.14, 7.994, 11.868], [7.414, 10.38, 10.224], [1.796, 0.036, 7.77], [5.55, 1.588, 6.349], [4.544, 6.226, 8.224], [1.411, 8.217, 11.224], [3.195, 3.532, 8.316], [9.001, 6.671, 9.73], [0.151, 3.162, 12.902], [10.424, 1.701, 13.566], [7.533, 7.694, 16.092], [1.057, 1.199, 8.664], [6.973, 10.341, 8.676], [4.412, 6.795, 5.34], [4.245, 4.676, 7.842], [9.366, 8.758, 5.488], [4.045, 2.17, 8.425], [9.41, 3.87, 12.113], [7.913, 9.271, 6.068], [8.308, 4.665, 6.244], [7.144, 5.593, 5.441], [2.264, 9.379, 8.815], [1.39, 3.018, 11.869], [2.872, 6.86, 6.06], [5.365, 10.351, 8.318], [4.662, 6.42, 9.808], [7.734, 9.245, 7.717], [3.994, 8.769, 10.799], [6.051, 6.814, 5.855], [9.8, 1.621, 10.71], [7.751, 3.126, 6.218], [8.832, 0.245, 10.932], [0.214, 9.484, 13.301], [4.495, 4.752, 13.682], [0.492, 6.76, 13.116], [1.903, 3.441, 7.304], [7.852, 5.653, 11.995], [0.908, 4.65, 6.781], [2.952, 5.213, 11.921], [4.604, 3.102, 13.5], [0.64, 10.018, 6.799], [0.274, 8.526, 6.308], [4.538, 0.976, 7.467], [0.557, 0.716, 10.132], [1.712, 7.989, 5.67], [8.555, 0.189, 12.521], [8.823, 4.746, 16.456], [2.251, 5.842, 21.839], [10.042, 2.541, 19.446], [10.224, 2.347, 21.632], [6.11, 0.264, 16.119], [2.252, 9.343, 21.842], [5.015, 2.456, 19.51], [5.07, 5.802, 19.457], [8.544, 9.668, 18.137], [10.156, 5.917, 19.48], [3.089, 8.036, 16.442], [3.717, 9.341, 23.239], [6.382, 0.598, 22.137], [7.497, 2.35, 21.84], [4.969, 5.848, 21.655], [6.382, 7.596, 22.138], [3.639, 2.25, 14.474], [5.012, 0.595, 23.612], [3.781, 5.78, 17.656], [7.828, 4.098, 23.656], [10.068, 9.215, 19.454], [6.231, 4.08, 20.057], [0.902, 4.059, 19.976], [7.494, 9.348, 21.842], [3.519, 9.851, 18.34], [3.717, 2.341, 23.239], [8.974, 2.347, 23.22], [10.266, 7.597, 23.587], [7.826, 0.599, 23.655], [10.223, 5.846, 21.632], [3.716, 5.842, 23.237], [4.969, 9.347, 21.656], [0.936, 7.632, 19.958], [1.922, 0.667, 18.069], [2.569, 7.591, 23.656], [0.993, 9.271, 17.996], [2.569, 4.092, 23.655], [5.013, 7.593, 23.613], [1.138, 0.592, 22.12], [3.116, 1.925, 19.014], [2.29, 7.555, 18.236], [1.137, 4.092, 22.118], [0.834, 2.448, 17.905], [2.569, 0.591, 23.66], [7.524, 3.913, 17.728], [8.974, 5.846, 23.22], [2.357, 3.989, 18.287], [3.026, 3.309, 16.501], [10.268, 4.093, 23.588], [8.892, 7.58, 19.804], [10.265, 0.596, 23.588], [5.013, 4.095, 23.614], [6.239, 7.62, 20.014], [4.97, 2.348, 21.656], [5.829, 0.573, 19.957], [3.758, 4.231, 19.666], [4.962, 9.222, 19.604], [3.709, 7.505, 19.624], [2.252, 2.34, 21.842], [7.584, 7.7, 18.139], [1.137, 7.593, 22.118], [8.973, 9.346, 23.22], [7.927, 0.737, 16.622], [7.496, 5.847, 21.841], [10.415, 6.306, 15.585], [8.935, 4.29, 19.262], [7.827, 7.596, 23.654], [6.382, 4.097, 22.138], [10.222, 9.346, 21.632], [5.849, 2.802, 17.785], [0.511, 0.617, 19.825], [3.002, 0.882, 16.28], [6.027, 5.893, 15.53], [8.364, 4.558, 12.653], [4.565, 9.621, 16.419], [3.225, 2.187, 15.772], [9.391, 6.668, 17.662], [6.407, 7.201, 15.562], [2.376, 5.954, 14.734], [6.107, 2.638, 13.806], [4.017, 5.594, 12.67], [5.778, 8.756, 17.823], [7.592, 2.615, 15.7], [1.276, 5.772, 18.157], [9.118, 0.139, 15.178], [4.038, 6.309, 15.706], [7.883, 4.16, 13.868], [7.216, 3.137, 14.486], [9.51, 5.884, 16.501], [6.679, 5.803, 18.18], [8.522, 2.014, 18.179], [0.568, 4.221, 14.054], [5.291, 8.048, 15.218]]}, "structure_after_r2SCAN": {"cell_angstrom": [10.5, 10.5, 29.0], "elements": "O Si Si Si O O O Si O O O O O O O Si O O Si Si O O Si O O Si O O Si O Si O Si O Si O O O Si O O O O O Si Si O O O Si O O O O Si O O Si O O O O O Si O Si O Si Si Si O O O O Hf O O O Hf Hf O Hf O Hf Hf O O Hf O O O O Hf O O O O Hf Hf O O O Hf O O Hf O O O O Hf O Hf Hf O O Hf Hf Hf O O O O O O O O O Hf O O Hf Hf Hf Hf O O O O Hf O O O O O B Zr B O B O O B O O O O Zr O B B O O O O", "tags": "000101011001010100111011011100010111100000010000100101010111101011000101121212111112222212121112122222221121222112121211212212111121221211222111111111111111111111111", "positions_angstrom": [[7.743, 0.365, 5.674], [9.655, 6.299, 8.292], [7.18, 1.645, 6.549], [8.172, 7.07, 11.056], [1.966, 5.513, 5.876], [2.709, 3.817, 9.81], [10.245, 7.582, 7.507], [2.457, 9.29, 10.453], [1.942, 0.303, 10.921], [6.762, 8.245, 5.479], [7.498, 1.3, 8.127], [10.038, 9.937, 10.2], [8.402, 5.485, 7.642], [4.2, 2.951, 11.947], [0.429, 5.288, 8.214], [9.745, 0.387, 13.671], [3.124, 0.401, 6.9], [3.268, 7.054, 7.638], [0.204, 8.26, 12.34], [2.874, 3.742, 11.389], [6.673, 7.758, 10.831], [9.973, 4.476, 5.922], [5.04, 7.556, 10.948], [4.721, 6.896, 12.406], [5.882, 6.712, 7.466], [0.984, 5.964, 14.341], [9.146, 8.095, 11.85], [7.43, 10.422, 10.222], [1.796, 0.036, 7.77], [5.55, 1.588, 6.349], [4.544, 6.226, 8.224], [1.432, 8.299, 11.242], [3.195, 3.532, 8.316], [9.026, 6.728, 9.715], [0.276, 3.318, 12.944], [10.453, 1.856, 13.561], [7.658, 8.008, 16.058], [1.057, 1.199, 8.664], [6.973, 10.341, 8.676], [4.412, 6.795, 5.34], [4.245, 4.676, 7.842], [9.366, 8.758, 5.488], [4.045, 2.17, 8.425], [9.584, 4.062, 12.114], [7.913, 9.271, 6.068], [8.308, 4.665, 6.244], [7.144, 5.593, 5.441], [2.264, 9.379, 8.815], [1.528, 3.09, 11.951], [2.872, 6.86, 6.06], [5.365, 10.351, 8.318], [4.677, 6.468, 9.801], [7.734, 9.245, 7.717], [4.018, 8.843, 10.766], [6.051, 6.814, 5.855], [9.813, 1.692, 10.685], [7.751, 3.126, 6.218], [8.84, 0.325, 10.93], [0.22, 9.617, 13.278], [4.664, 4.875, 13.622], [0.482, 6.874, 13.112], [1.903, 3.441, 7.304], [7.899, 5.738, 11.941], [0.908, 4.65, 6.781], [3.063, 5.28, 11.894], [4.749, 3.235, 13.46], [0.64, 10.018, 6.799], [0.274, 8.526, 6.308], [4.538, 0.976, 7.467], [0.562, 0.76, 10.137], [1.712, 7.989, 5.67], [8.569, 0.319, 12.522], [8.899, 5.09, 16.375], [2.37, 6.187, 21.803], [10.172, 2.876, 19.41], [10.343, 2.692, 21.596], [6.203, 0.604, 16.193], [2.371, 9.688, 21.806], [5.157, 2.795, 19.472], [5.198, 6.134, 19.405], [8.656, 9.99, 18.126], [10.297, 6.251, 19.441], [3.206, 8.334, 16.391], [3.837, 9.686, 23.203], [6.501, 0.944, 22.101], [7.616, 2.695, 21.804], [5.088, 6.193, 21.619], [6.501, 7.941, 22.102], [3.745, 2.466, 14.452], [5.132, 0.94, 23.576], [3.927, 6.099, 17.608], [7.947, 4.444, 23.62], [10.199, 9.546, 19.425], [6.374, 4.419, 20.022], [1.036, 4.39, 19.943], [7.614, 9.693, 21.806], [3.637, 10.157, 18.315], [3.836, 2.686, 23.203], [9.093, 2.692, 23.184], [10.386, 7.942, 23.551], [7.945, 0.944, 23.619], [10.342, 6.191, 21.596], [3.835, 6.187, 23.201], [5.088, 9.692, 21.62], [1.073, 7.977, 19.924], [2.049, 0.999, 18.064], [2.688, 7.936, 23.62], [1.116, 9.605, 17.965], [2.689, 4.437, 23.619], [5.132, 7.938, 23.577], [1.257, 0.937, 22.084], [3.262, 2.26, 18.976], [2.424, 7.901, 18.207], [1.256, 4.437, 22.082], [0.958, 2.77, 17.876], [2.688, 0.936, 23.624], [7.656, 4.238, 17.684], [9.093, 6.191, 23.184], [2.494, 4.312, 18.251], [3.13, 3.608, 16.453], [10.387, 4.438, 23.552], [9.031, 7.903, 19.76], [10.384, 0.941, 23.552], [5.132, 4.44, 23.578], [6.382, 7.959, 19.975], [5.089, 2.694, 21.62], [5.968, 0.911, 19.916], [3.894, 4.563, 19.631], [5.107, 9.554, 19.556], [3.855, 7.831, 19.58], [2.371, 2.685, 21.806], [7.715, 8.01, 18.097], [1.256, 7.938, 22.082], [9.092, 9.691, 23.184], [8.046, 1.007, 16.638], [7.615, 6.192, 21.805], [10.679, 6.509, 15.63], [9.086, 4.63, 19.191], [7.946, 7.941, 23.618], [6.501, 4.442, 22.102], [10.342, 9.691, 21.596], [5.933, 3.203, 17.736], [0.646, 0.951, 19.805], [3.083, 1.184, 16.276], [6.133, 6.24, 15.425], [8.484, 4.699, 12.614], [4.666, 9.94, 16.37], [3.322, 2.472, 15.747], [9.533, 6.983, 17.617], [6.531, 7.545, 15.5], [2.558, 6.199, 14.583], [6.238, 2.752, 13.804], [4.114, 5.695, 12.647], [5.885, 9.047, 17.778], [7.72, 2.86, 15.703], [1.433, 6.109, 18.145], [9.158, 0.324, 15.17], [4.161, 6.623, 15.655], [7.998, 4.294, 13.818], [7.334, 3.305, 14.465], [9.665, 6.179, 16.47], [6.799, 6.132, 18.132], [8.639, 2.332, 18.168], [0.716, 4.378, 14.097], [5.417, 8.396, 15.172]]}, "run_times": ["melt and quench of 2 cells with the learned potential PET-MAD, 64 runs (165 atoms): 2,003 to 8,393 s each on 4 vCPUs (AMD EPYC, Intel Xeon).", "r²SCAN relaxation, 128 runs (165 atoms): 113 to 844 s each on 16 vCPUs (AMD EPYC, Intel Xeon).", "HSE06 single point, 4 runs (165 atoms): 447 to 680 s each on 16 vCPUs (AMD EPYC, Intel Xeon)."]}